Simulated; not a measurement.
{"formula": "CrRh5Al4", "space_group": "P4/mmm", "property": "electric field gradients and quadrupole couplings", "method": {"name": "r²SCAN", "program": "dft", "known_error": "In our tests on 74 crystals, none a known magnet or with a U, 83 quadrupole couplings lay typically 10% from the measured ones, but small ones can be far off, and in four salts with nearly degenerate d orbitals Fe's Mössbauer splittings were mostly 1.6 to 3 times too large."}, "notes": ["The gradients are for atoms at rest. Vzz is the tensor's principal value of largest size. A coupling is the size of eQVzz/h, for the isotope's tabulated quadrupole moment Q (Stone, IAEA, INDC(NDS)-0833, 2021). A site's number counts its element's sites in the structure's order.", "The gradients are those of the magnetic state, whose order, uneven filling of the orbitals or slight distortion can give a site a gradient or an asymmetry that the structure's symmetry forbids. Where it makes a site's atoms differ, the largest is given. An NQR line leaves out the hyperfine field of that order, which would split it.", "The remaining notes are on the crystal's structure and ground state.", "r²SCAN puts the magnetic metals Cr, Fe and Co too low in energy beside many of their compounds, so one that has been made can seem unstable, most of all where that element is among its competing phases.", "A non-collinear magnetic order, of which none was calculated, may be lower.", "r²SCAN can give a metal moments that are too large, or that the real one lacks, and can choose the wrong order."], "caution": "Some of these results are doubtful; see the notes after them.", "structure": {"cell": {"a": 2.956, "c": 15.291}, "sites": [["Cr", "1a", 0, 0, 0], ["Rh", "1d", 0.5, 0.5, 0.5], ["Rh", "2h", 0.5, 0.5, 0.1107], ["Rh", "2h", 0.5, 0.5, 0.3053], ["Al", "2g", 0, 0, 0.2036], ["Al", "2g", 0, 0, 0.4015]], "relaxed_in": "r²SCAN", "starting_structure": "a calculated one from the Alexandria database"}, "values": {"sites": {"Cr": {"Vzz_1e21_V_per_m2": -0.77, "asymmetry": 0.0, "isotope": "53Cr", "quadrupole_coupling_size_MHz": 2.78, "highest_NQR_line_MHz": 1.39}, "Rh1": {"Vzz_1e21_V_per_m2": null}, "Rh2": {"Vzz_1e21_V_per_m2": 1.25, "asymmetry": 0.0}, "Rh3": {"Vzz_1e21_V_per_m2": null}, "Al1": {"Vzz_1e21_V_per_m2": -0.15, "asymmetry": 0.0, "Vzz_axis": "along c", "isotope": "27Al", "quadrupole_coupling_size_MHz": 0.53, "highest_NQR_line_MHz": 0.159}, "Al2": {"Vzz_1e21_V_per_m2": 0.05, "asymmetry": 0.0, "Vzz_axis": "along c", "isotope": "27Al", "quadrupole_coupling_size_MHz": 0.184, "highest_NQR_line_MHz": 0.055}}}, "ground_state": {"method": "r²SCAN", "program": "dft", "energy_above_hull_meV_per_atom": 10, "magnetic_order": "antiferromagnetic"}, "notes_on_the_results": {"notes": ["In 10²¹ V/m², Vzz comes out as −0.05 (asymmetry 0.00) at Rh1 and +0.2 (asymmetry 0.00) at Rh3. That isn't given as a value, since it changes much with the k-points.", "At Al2, a coarser mesh of k-points changes the gradient by 10%.", "By Löwdin's projections, Al1's p orbital along the axis of Vzz holds 0.77 electrons, and the two across it 0.72 each on average; Al2's p orbital along the axis of Vzz holds 0.72 electrons, and the two across it 0.72 each on average. These counts move charge from anions to cations, so they compare only between sites with like neighbours, and to about 0.03 electron. In our tests an imbalance of under 0.2 electron followed the gradient poorly.", "At Cr and Rh2, a coarser mesh of k-points may change the gradient by up to a quarter, or by 0.04 × 10²¹ V/m² where it is small.", "The remaining notes are on the crystal's structure and ground state.", "Against the structure on which the magnetic orders were first compared, the lowest one's relaxation strains the crystal by up to 2.1% and shifts atoms by up to 0.09 Å."]}, "run_times": {"this_property": ["r²SCAN single point with electric field gradients, 2 runs (20 atoms, spin-polarised): 23 s (324 k-points) and 27 s (675 k-points) on 16 vCPUs (AMD EPYC).", "r²SCAN single point (20 atoms, 800 k-points, spin-polarised): 47 s on 16 vCPUs (AMD EPYC).", "Together these used 26 vCPU-minutes."]}}